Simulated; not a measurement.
{"series": "the reactions of one O vacancy (at O171, a vacancy of O) in a stack of HfSiO₄ on Si(001), by the reagent", "what_changes": "the reagent", "about": "These values are gathered from the members' own records, and the series may have further members that aren't given here. A pair of members is compared in the methods that have both. The methods disagree on it if two put it in opposite orders, each by more than any stated margin, and it's otherwise too close to tell if one is within that margin. Signs are counted likewise. A percentage is null where the mean size is within the margin. Agreement between methods doesn't show that they're right.", "quantities": [{"quantity": "the barrier from the start, in eV", "methods_and_checks": [{"for": ["H that leaves"], "about": "Plane-wave PAW DFT, with waves that fade out about a cutoff of 510 eV and end at 561, the one k-point (¼, ¼, ¼) and 0.01 eV of Gaussian smearing. A learned potential proposed each route, and r²SCAN and HSE06 each relaxed its ends and its elastic band, unless a member's note says otherwise. The other hybrids are single points on HSE06's path, and the other functionals on r²SCAN's. Each member has its own lowest route, so the partner atoms can differ, as well as what the series changes. A route has a start and an end. Each is this route's own local minimum, with the reactants or the products side by side, and their lowest form can lie well under it. Against 10 measured activation energies of H₂'s reaction with dangling bonds and of the H's loss, with zero-point terms, HSE06 was 0.35 eV off on average (16% of their size). That missed our marks, but beat predicting no change between like cases. The others' mean misses were: HISS 0.36 eV (17%), r²SCAN 0.39 eV (18%). At the Si and Ge of a channel, its barriers counted from H₂ in the gas were on average 0.33 eV too low (21%), and its energies to free an H atom 0.48 eV too high (18%). Some of the measured barriers count from H₂ dissolved in the oxide, which could move that first error by 0.1 eV (6%) either way. Those are all in Si, SiGe, SiC or SiO₂, and no other material's, passivant's or step's energy was checked."}, {"for": ["H₂"], "about": "Plane-wave PAW DFT, with waves that fade out about a cutoff of 510 eV and end at 561, the one k-point (¼, ¼, ¼) and 0.01 eV of Gaussian smearing. A learned potential proposed each route, and r²SCAN and HSE06 each relaxed its ends and its elastic band, unless a member's note says otherwise. The other hybrids are single points on HSE06's path, and the other functionals on r²SCAN's. Each member has its own lowest route, so the partner atoms can differ, as well as what the series changes. A route has a start and an end. Each is this route's own local minimum, with the reactants or the products side by side, and their lowest form can lie well under it. A site alone was relaxed once from the clean stack's structure, with no search for lower forms. Against 10 measured activation energies of H₂'s reaction with dangling bonds and of the H's loss, with zero-point terms, HSE06 was 0.35 eV off on average (16% of their size). That missed our marks, but beat predicting no change between like cases. The others' mean misses were: HISS 0.36 eV (17%), r²SCAN 0.39 eV (18%). At the Si and Ge of a channel, its barriers counted from H₂ in the gas were on average 0.33 eV too low (21%), and its energies to free an H atom 0.48 eV too high (18%). Some of the measured barriers count from H₂ dissolved in the oxide, which could move that first error by 0.1 eV (6%) either way. Those are all in Si, SiGe, SiC or SiO₂, and no other material's, passivant's or step's energy was checked."}], "members": [{"member": "H that leaves", "note": "The step is H in the O vacancy → the vacancy + H on a nearby anion, in a cell of charge +1. In r²SCAN another route's end, with the products placed otherwise, lies 0.95 eV under this one's, so the barrier from there is that much higher.", "HSE06": 1.75, "HISS": 1.91, "r²SCAN": 1.92}, {"member": "H₂", "note": "The step is the O vacancy + H₂ → 2 H on its cations. In HSE06 the program warned that an end may lie above its minimum, which would make the barrier from it too low. In HSE06 the path passes a well of at least 0.52 eV, so it is more than one step, and only one of its tops was climbed. In HSE06 the path dips at least 0.19 eV under its end on that side of the top, so the barrier from that dip is higher. The two paths differ in whether Hf134–Si162 changes, so some of the functionals' spread may come from that. HSE06's end relaxed to another structure than r²SCAN's, with an atom over 0.7 Å away, so their reaction energies and the barriers from there can't be compared.", "HSE06": 0.69, "HISS": 0.74, "r²SCAN": 0.63, "r²SCAN+rVV10": 0.63, "RPBE": 0.74}], "agreement": {"margin": 0.05, "all methods": {"on_each_member's_sign": {"agree": 2, "disagree": 0}, "on_each_pair's_order": {"agree": 1, "disagree": 0}}, "HISS against HSE06": {"on_each_member's_sign": {"agree": 2, "disagree": 0}, "on_each_pair's_order": {"agree": 1, "disagree": 0}, "mean_difference": 0.105, "mean_absolute_difference_as_percent_of_the_mean_size": 8.6, "mean_absolute_difference_in_changes_between_members_as_percent_of_their_mean_size": 10.4}, "r²SCAN against HSE06": {"on_each_member's_sign": {"agree": 2, "disagree": 0}, "on_each_pair's_order": {"agree": 1, "disagree": 0}, "mean_difference": 0.055, "mean_absolute_difference_as_percent_of_the_mean_size": 9.4, "mean_absolute_difference_in_changes_between_members_as_percent_of_their_mean_size": 21.7}}}, {"quantity": "the reverse barrier, in eV", "methods_and_checks": [{"for": ["H that leaves"], "about": "Plane-wave PAW DFT, with waves that fade out about a cutoff of 510 eV and end at 561, the one k-point (¼, ¼, ¼) and 0.01 eV of Gaussian smearing. A learned potential proposed each route, and r²SCAN and HSE06 each relaxed its ends and its elastic band, unless a member's note says otherwise. The other hybrids are single points on HSE06's path, and the other functionals on r²SCAN's. Each member has its own lowest route, so the partner atoms can differ, as well as what the series changes. A route has a start and an end. Each is this route's own local minimum, with the reactants or the products side by side, and their lowest form can lie well under it. Against 10 measured activation energies of H₂'s reaction with dangling bonds and of the H's loss, with zero-point terms, HSE06 was 0.35 eV off on average (16% of their size). That missed our marks, but beat predicting no change between like cases. The others' mean misses were: HISS 0.36 eV (17%), r²SCAN 0.39 eV (18%). At the Si and Ge of a channel, its barriers counted from H₂ in the gas were on average 0.33 eV too low (21%), and its energies to free an H atom 0.48 eV too high (18%). Some of the measured barriers count from H₂ dissolved in the oxide, which could move that first error by 0.1 eV (6%) either way. Those are all in Si, SiGe, SiC or SiO₂, and no other material's, passivant's or step's energy was checked."}, {"for": ["H₂"], "about": "Plane-wave PAW DFT, with waves that fade out about a cutoff of 510 eV and end at 561, the one k-point (¼, ¼, ¼) and 0.01 eV of Gaussian smearing. A learned potential proposed each route, and r²SCAN and HSE06 each relaxed its ends and its elastic band, unless a member's note says otherwise. The other hybrids are single points on HSE06's path, and the other functionals on r²SCAN's. Each member has its own lowest route, so the partner atoms can differ, as well as what the series changes. A route has a start and an end. Each is this route's own local minimum, with the reactants or the products side by side, and their lowest form can lie well under it. A site alone was relaxed once from the clean stack's structure, with no search for lower forms. Against 10 measured activation energies of H₂'s reaction with dangling bonds and of the H's loss, with zero-point terms, HSE06 was 0.35 eV off on average (16% of their size). That missed our marks, but beat predicting no change between like cases. The others' mean misses were: HISS 0.36 eV (17%), r²SCAN 0.39 eV (18%). At the Si and Ge of a channel, its barriers counted from H₂ in the gas were on average 0.33 eV too low (21%), and its energies to free an H atom 0.48 eV too high (18%). Some of the measured barriers count from H₂ dissolved in the oxide, which could move that first error by 0.1 eV (6%) either way. Those are all in Si, SiGe, SiC or SiO₂, and no other material's, passivant's or step's energy was checked."}], "members": [{"member": "H that leaves", "note": "The step is H in the O vacancy → the vacancy + H on a nearby anion, in a cell of charge +1. In r²SCAN another route's end, with the products placed otherwise, lies 0.95 eV under this one's, so the barrier from there is that much higher.", "HSE06": 0.14, "HISS": 0.14, "r²SCAN": 0.19}, {"member": "H₂", "note": "The step is the O vacancy + H₂ → 2 H on its cations. The two functionals' paths differ, so only the values on HSE06's are given here. In HSE06 the program warned that an end may lie above its minimum, which would make the barrier from it too low. In HSE06 the path passes a well of at least 0.52 eV, so it is more than one step, and only one of its tops was climbed. In HSE06 the path dips at least 0.19 eV under its end on that side of the top, so the barrier from that dip is higher. The two paths differ in whether Hf134–Si162 changes, so some of the functionals' spread may come from that. HSE06's end relaxed to another structure than r²SCAN's, with an atom over 0.7 Å away, so their reaction energies and the barriers from there can't be compared.", "HSE06": 1.46, "HISS": 1.67}], "agreement": {"margin": 0.05, "all methods": {"on_each_member's_sign": {"agree": 2, "disagree": 0}, "on_each_pair's_order": {"agree": 1, "disagree": 0}}, "HISS against HSE06": {"on_each_member's_sign": {"agree": 2, "disagree": 0}, "on_each_pair's_order": {"agree": 1, "disagree": 0}, "mean_difference": 0.105, "mean_absolute_difference_as_percent_of_the_mean_size": 13.1, "mean_absolute_difference_in_changes_between_members_as_percent_of_their_mean_size": 15.9}}}, {"quantity": "the reaction energy, in eV", "methods_and_checks": [{"for": ["H that leaves"], "about": "Plane-wave PAW DFT, with waves that fade out about a cutoff of 510 eV and end at 561, the one k-point (¼, ¼, ¼) and 0.01 eV of Gaussian smearing. A learned potential proposed each route, and r²SCAN and HSE06 each relaxed its ends and its elastic band, unless a member's note says otherwise. The other hybrids are single points on HSE06's path, and the other functionals on r²SCAN's. Each member has its own lowest route, so the partner atoms can differ, as well as what the series changes. A route has a start and an end. Each is this route's own local minimum, with the reactants or the products side by side, and their lowest form can lie well under it. Against 10 measured activation energies of H₂'s reaction with dangling bonds and of the H's loss, with zero-point terms, HSE06 was 0.35 eV off on average (16% of their size). That missed our marks, but beat predicting no change between like cases. The others' mean misses were: HISS 0.36 eV (17%), r²SCAN 0.39 eV (18%). At the Si and Ge of a channel, its barriers counted from H₂ in the gas were on average 0.33 eV too low (21%), and its energies to free an H atom 0.48 eV too high (18%). Some of the measured barriers count from H₂ dissolved in the oxide, which could move that first error by 0.1 eV (6%) either way. Those are all in Si, SiGe, SiC or SiO₂, and no other material's, passivant's or step's energy was checked."}, {"for": ["H₂"], "about": "Plane-wave PAW DFT, with waves that fade out about a cutoff of 510 eV and end at 561, the one k-point (¼, ¼, ¼) and 0.01 eV of Gaussian smearing. A learned potential proposed each route, and r²SCAN and HSE06 each relaxed its ends and its elastic band, unless a member's note says otherwise. The other hybrids are single points on HSE06's path, and the other functionals on r²SCAN's. Each member has its own lowest route, so the partner atoms can differ, as well as what the series changes. A route has a start and an end. Each is this route's own local minimum, with the reactants or the products side by side, and their lowest form can lie well under it. A site alone was relaxed once from the clean stack's structure, with no search for lower forms. Against 10 measured activation energies of H₂'s reaction with dangling bonds and of the H's loss, with zero-point terms, HSE06 was 0.35 eV off on average (16% of their size). That missed our marks, but beat predicting no change between like cases. The others' mean misses were: HISS 0.36 eV (17%), r²SCAN 0.39 eV (18%). At the Si and Ge of a channel, its barriers counted from H₂ in the gas were on average 0.33 eV too low (21%), and its energies to free an H atom 0.48 eV too high (18%). Some of the measured barriers count from H₂ dissolved in the oxide, which could move that first error by 0.1 eV (6%) either way. Those are all in Si, SiGe, SiC or SiO₂, and no other material's, passivant's or step's energy was checked."}], "members": [{"member": "H that leaves", "note": "The step is H in the O vacancy → the vacancy + H on a nearby anion, in a cell of charge +1. In r²SCAN another route's end, with the products placed otherwise, lies 0.95 eV under this one's, so the barrier from there is that much higher.", "HSE06": 1.6, "HISS": 1.76, "r²SCAN": 1.73}, {"member": "H₂", "note": "The step is the O vacancy + H₂ → 2 H on its cations. The two functionals' paths differ, so only the values on HSE06's are given here. In HSE06 the program warned that an end may lie above its minimum, which would make the barrier from it too low. In HSE06 the path passes a well of at least 0.52 eV, so it is more than one step, and only one of its tops was climbed. In HSE06 the path dips at least 0.19 eV under its end on that side of the top, so the barrier from that dip is higher. The two paths differ in whether Hf134–Si162 changes, so some of the functionals' spread may come from that. HSE06's end relaxed to another structure than r²SCAN's, with an atom over 0.7 Å away, so their reaction energies and the barriers from there can't be compared.", "HSE06": -0.77, "HISS": -0.93}], "agreement": {"margin": 0.05, "all methods": {"on_each_member's_sign": {"agree": 2, "disagree": 0}, "on_each_pair's_order": {"agree": 1, "disagree": 0}}, "HISS against HSE06": {"on_each_member's_sign": {"agree": 2, "disagree": 0}, "on_each_pair's_order": {"agree": 1, "disagree": 0}, "mean_difference": 0.0, "mean_absolute_difference_as_percent_of_the_mean_size": 13.5, "mean_absolute_difference_in_changes_between_members_as_percent_of_their_mean_size": 13.5}}}]}